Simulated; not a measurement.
{"formula": "Pt2Au3Zn4", "space_group": "C2/m", "property": "optical response and colour of a metal", "method": {"name": "r²SCAN", "program": "dft", "known_error": "In our tests on 21 metals, its reflectance near 633 nm missed the measured one by 4 percentage points in the median, but by 19 to 28 in copper, TiN and AuAl₂, and in an earlier test by 38 in VN."}, "notes": ["The spectrum is that of independent particles, without local fields or spin–orbit coupling. The free electrons' damping isn't calculated, but taken as 0.1 eV. The transitions between bands are smeared by 0.1 eV, and their lifetimes, which would smooth peaks and dips, are left out.", "A reflectance is a flat surface's at normal incidence, and the colour is that of its mirror reflection in daylight. They and ε are means over polarisations. The film is free-standing and has that mean ε, and the sunlight is AM1.5G. The sphere is far smaller than the wavelength, and a value for a range is a mean over photon energy.", "r²SCAN puts the filled d bands of Au too high, so any transitions from them begin too low, in a true metal by some tenths of an eV.", "The lowest plasmon is taken as the first energy at which ε₁ rises through zero with an ε₂ under 2, or under 5 if that zero is sharp."], "structure": {"cell": {"a": 8.293, "b": 4.023, "c": 8.368, "beta": 101.39}, "sites": [["Pt", "4i", 0.3345, 0, 0.7914], ["Au", "2a", 0, 0, 0], ["Au", "4i", 0.3343, 0, 0.4253], ["Zn", "4i", 0.0066, 0, 0.3311], ["Zn", "4i", 0.3343, 0, 0.1093]], "relaxed_in": "r²SCAN", "starting_structure": "a calculated one from the Alexandria database"}, "values": {"unscreened_plasma_energy_of_free_electrons_eV": 7.0, "least_unscreened_plasma_energy_over_polarisations_eV": 6.14, "polarisation_of_plasmon_and_onset": "in the direction in which the crystal conducts best", "lowest_plasmon_eV": null, "interband_onset_eV": null, "reflectance_percent": {"450 nm": 46, "550 nm": 65, "633 nm": 70, "650 nm": 71}, "permittivity_at_633_nm": {"ε1": -11, "ε2": 12}, "interband_ε2": {"0.5 eV": 56, "0.75 eV": 33, "1 eV": 29, "1.25 eV": 23, "1.5 eV": 15, "2 eV": 11, "3 eV": 8.9, "5 eV": 6.2}, "plasmonic_quality_−ε1/ε2_at_633_nm": 0.92, "colour_CIELAB": {"L*": 84, "a*": 0, "b*": 17, "C*": 17}, "sunlight_absorbed_by_an_opaque_piece_percent": 29, "daylight_through_a_10_nm_film_percent": 36, "width_of_hyperbolic_range_eV": 0.0, "absorption_of_a_small_sphere_in_water_um2_per_um3": {"400 to 700 nm": 24, "700 to 1350 nm": 3.7}, "mean_interband_ε2_from_800_to_2500_nm": 29}, "ground_state": {"method": "r²SCAN", "program": "dft", "energy_above_hull_meV_per_atom": 40, "magnetic_order": "none"}, "notes_on_the_results": {"notes": ["The free electrons' plasma energy is 7.00 eV (7.8 at 5° from a, 7.0 along b and 6.1 nearly perpendicular to the ab plane). The plasmon is given for light polarised in the direction in which the crystal conducts best. That polarisation's ε₁ first rises through zero at 8.59 eV, but with an ε₂ of 3.6 that is too damped to count as a plasmon. With such a loss a zero counts only if its width is under a fifth of its energy, and this one's width is more than that energy. That polarisation has no plasmon up to 24 eV.", "For light polarised in the direction in which the crystal conducts best, the ε₂ of the transitions between bands is already over 1 at 0.3 eV, the lowest energy that is looked at, so no onset is given.", "At 633 nm, by axis, ε is −16 + 6.8i at 26° from a, −9.3 + 15i along b and −8.8 + 16i at 38° from c. Depending on the polarisation, the reflectance runs from 63 to 84%, a contrast of 20 points by the unrounded values.", "The absorption of a small sphere of it in water has no strong, clear peak between 0.5 and 5 eV, but rises to 73 μm² per μm³ by 5 eV. The sphere's plasmon needs ε₁ near −3.5 and a small ε₂.", "From 3.73 eV to 4.11 eV, ε₁ is negative for one polarisation and positive for another, and that is the widest of several such stretches. But to count as hyperbolic it has to be larger in size than ε₂ in both, and no such range is 0.05 eV wide. Within that stretch it comes nearest at 3.92 eV, where ε is −1.8 + 8.5i at 26° from a and 0.18 + 9.0i at 38° from c."]}, "run_times": {"this_property": ["r²SCAN single point with independent-particle optics (9 atoms, 484 k-points, 124 bands, k·p interpolation between the k-points): 3.0 min on 4 vCPUs (Intel Xeon)."]}}